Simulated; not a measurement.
{"formula": "Sr2Rh4InSb3", "space_group": "P-4m2", "property": "Bader charges", "method": {"name": "r²SCAN, with Bader's analysis of the density", "program": "our DFT code", "known_error": "In our tests on over 100 crystals, our DFT code's and VASP's mean charges of an element differed by 0.01 e in the median, and by about 0.3 e at most, in perchlorates, where our DFT code's match a calculation with all the electrons."}, "notes": ["Sites are numbered by element in the order of the structure's list, and are given only where an element's atoms differ by 0.05 e or more.", "A Bader charge is not an oxidation state: in a salt it's usually smaller, and in an alloy it also counts how the atoms share the space.", "Our own script averages the atoms' charges, and gives any maximum of the density on a bond between two like atoms of a non-metal or metalloid to those atoms.", "Electrons between the atoms, as in an electride, count as an atom's unless the density has a maximum there.", "The values leave out spin–orbit coupling."], "caution": "The crystal's structure or ground state is in some doubt; see the notes after the results.", "structure": {"cell": {"a": 4.533, "c": 10.712}, "sites": [["Sr", "2g", 0, 0.5, 0.2472], ["Rh", "1a", 0, 0, 0], ["Rh", "1b", 0.5, 0.5, 0], ["Rh", "2g", 0, 0.5, 0.6308], ["In", "1c", 0.5, 0.5, 0.5], ["Sb", "1d", 0, 0, 0.5], ["Sb", "2g", 0, 0.5, 0.8724]], "relaxed_in": "r²SCAN", "starting_structure": "a calculated one from the Alexandria database"}, "values": {"mean_charges_e": {"Sr": 1.42, "Rh": -0.8, "In": 0.41, "Sb": -0.01}, "charges_of_unlike_sites_e": {"Rh1": -0.61, "Rh2": -0.62, "Rh3": -0.99, "Sb1": -0.07, "Sb2": 0.02}, "mean_basin_volumes_Å3": {"Sr": 18.6, "Rh": 22.6, "In": 19.9, "Sb": 24.2}}, "ground_state": {"method": "r²SCAN", "program": "our DFT code", "energy_above_hull_meV_per_atom": 0, "magnetic_order": "ferromagnetic", "kind_of_order_is_decided_in_this_method": false}, "notes_on_the_results": {"notes": ["The remaining notes are on the crystal's structure and ground state.", "The magnetic order is undecided, since the lowest states are too close to rank with confidence. DFT often gives a metal weak moments that the real one lacks, so this one's may not be real."]}, "run_times": {"this_property": ["Our DFT code, r²SCAN single point with Bader charges (10 atoms, 512 k-points, spin-polarised): 49 s on 16 vCPUs (AMD EPYC)."]}}